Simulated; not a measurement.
{"formula": "CrZrTaO6", "space_group": "P4_2nm", "property": "phonon spectrum", "method": {"name": "harmonic phonons by finite displacements in r²SCAN+U", "program": "The DFT code for the forces and phonopy 4.13 for the interpolation, with our own scripts for the force constants and sums", "known_error": "In our tests of r²SCAN on magnetic insulators, mostly with a U, the highest optical frequency at Γ, without any longitudinal shift, was typically 1% from the measured one and at worst 35% (17 crystals), and the entropy, which lacks the spins' part, up to 22% too low (4)."}, "notes": ["The force constants are from frozen waves at 10 distinct wavevectors, on a superlattice that is at least 13 Å across.", "Its magnetic state has less symmetry than its space group, as has any distortion that comes with it, which can split modes, and where it makes two kinds of one named point, the softer is listed.", "The LO–TO splitting is from Born charges and ε∞ found by perturbation theory with PBEsol+U, on the crystal as relaxed in PBEsol+U, with a U of 2.8 eV on Cr, so the longitudinal modes and the highest frequency are less sure than the rest.", "The sums over the modes are given whether or not the crystal survives to each temperature, and leave out anharmonicity, thermal expansion and the spins' part.", "An instability between the calculated wavevectors could be missed, as could a weak one to a uniform strain.", "The Debye temperature is that of a Debye spectrum with the same mean frequency, and can lie far from the usual one, which rests on the sound waves.", "The dispersion's lines are in the reciprocal axes of the conventional cell, and run from Γ up to the wave that doubles the primitive cell. A point with * is interpolated, which is least sure for the lowest branches, and can make a real mode imaginary. At ζ = 0 the longitudinal modes have their shift for that direction. The moments make some equivalent directions unlike. Each line is only one of those, and its indices don't say which.", "The values leave out spin–orbit coupling.", "The remaining notes are on the crystal's structure and ground state.", "In our tests on oxides, the gap in r²SCAN with a U missed measured ones by 0.5 eV on average, and was about as often too wide as too narrow.", "r²SCAN+U can choose the wrong magnetic order, or give one to a crystal that really has none."], "values": {"has_imaginary_modes": false, "highest_frequency_cm-1": 830, "optical_frequencies_at_gamma_cm-1": [56, 56, 133, 138, 149, 149, 200, 200, 206, 220, 220, 238, 251, 271, 271, 273, 283, 290, 290, 322, 322, 327, 332, 332, 332, 378, 386, 399, 400, 416, 431, 447, 447, 467, 467, 487, 487, 522, 528, 532, 532, 561, 561, 576, 615, 638, 670, 690, 716, 802, 830], "frequencies_at_zone_boundary_cm-1": {"M": [45, 45, 79, 79, 106, 106, 145, 145, 173, 173, 220, 220, 249, 249, 256, 256, 269, 269, 276, 276, 290, 290, 324, 324, 334, 334, 336, 336, 370, 370, 387, 387, 429, 429, 461, 461, 479, 479, 485, 485, 495, 495, 507, 507, 540, 540, 566, 566, 690, 690, 756, 756, 806, 806], "Z": [50, 50, 63, 63, 127, 127, 135, 135, 159, 159, 191, 191, 224, 224, 238, 238, 263, 263, 292, 292, 294, 294, 321, 321, 331, 331, 354, 354, 404, 404, 405, 405, 449, 449, 465, 465, 468, 468, 486, 486, 530, 530, 560, 560, 562, 562, 627, 627, 668, 668, 724, 724, 818, 818], "A": [52, 52, 84, 84, 123, 123, 143, 157, 202, 202, 219, 223, 223, 229, 246, 247, 247, 253, 260, 260, 270, 283, 316, 330, 356, 356, 358, 360, 372, 372, 406, 419, 428, 428, 448, 464, 467, 467, 477, 478, 495, 495, 501, 526, 531, 531, 570, 570, 677, 702, 752, 764, 800, 805], "X": [84, 84, 122, 122, 138, 138, 148, 148, 168, 168, 184, 184, 230, 230, 242, 242, 254, 255, 293, 293, 305, 305, 320, 320, 332, 332, 350, 350, 384, 384, 397, 397, 429, 429, 450, 450, 470, 470, 507, 507, 530, 531, 549, 549, 595, 595, 599, 599, 677, 677, 729, 729, 811, 811], "R": [93, 93, 114, 114, 140, 140, 156, 156, 166, 166, 209, 209, 219, 219, 228, 228, 258, 258, 283, 283, 300, 300, 310, 310, 323, 323, 360, 360, 386, 386, 416, 416, 441, 441, 446, 446, 477, 477, 490, 490, 535, 535, 549, 549, 591, 591, 602, 602, 673, 673, 737, 737, 805, 805]}, "dispersion_cm-1": {"(ζ, 0, 0)": {"ζ = 0": [0, 0, 0, 57, 58, 133, 138, 149, 150, 200, 200, 206, 220, 238, 249, 251, 271, 273, 276, 283, 290, 304, 322, 327, 330, 332, 332, 373, 378, 386, 399, 404, 416, 431, 447, 447, 467, 478, 487, 503, 522, 528, 532, 560, 561, 576, 615, 638, 670, 690, 716, 751, 802, 830], "ζ = 1/4*": [62, 72, 82, 93, 108, 130, 147, 153, 158, 180, 184, 198, 223, 224, 237, 257, 264, 280, 282, 286, 306, 309, 321, 322, 327, 330, 335, 357, 374, 392, 400, 416, 421, 423, 446, 451, 471, 472, 498, 511, 521, 527, 532, 549, 573, 591, 608, 625, 678, 686, 705, 750, 800, 827], "ζ = 1/2": [84, 84, 122, 122, 138, 138, 148, 148, 168, 168, 184, 184, 230, 230, 242, 242, 254, 255, 293, 293, 305, 305, 320, 320, 332, 332, 350, 350, 384, 384, 397, 397, 429, 429, 450, 450, 470, 470, 507, 507, 530, 531, 549, 549, 595, 595, 599, 599, 677, 677, 729, 729, 811, 811]}, "(ζ, ζ, 0)": {"ζ = 0": [0, 0, 0, 57, 58, 133, 138, 149, 150, 200, 200, 206, 220, 238, 249, 251, 271, 273, 276, 283, 290, 304, 322, 327, 330, 332, 332, 373, 378, 386, 399, 404, 416, 431, 447, 447, 467, 478, 487, 503, 522, 528, 532, 560, 561, 576, 615, 638, 670, 690, 716, 751, 802, 830], "ζ = 1/4": [50, 59, 75, 100, 123, 140, 142, 154, 174, 176, 189, 202, 224, 231, 245, 254, 258, 273, 277, 292, 295, 304, 319, 322, 323, 329, 344, 371, 373, 386, 389, 410, 421, 423, 446, 455, 470, 474, 491, 502, 509, 521, 535, 542, 563, 581, 598, 602, 674, 687, 722, 759, 803, 819], "ζ = 1/2": [45, 45, 79, 79, 106, 106, 145, 145, 173, 173, 220, 220, 249, 249, 256, 256, 269, 269, 276, 276, 290, 290, 324, 324, 334, 334, 336, 336, 370, 370, 387, 387, 429, 429, 461, 461, 479, 479, 485, 485, 495, 495, 507, 507, 540, 540, 566, 566, 690, 690, 756, 756, 806, 806]}, "(0, 0, ζ)": {"ζ = 0": [0, 0, 0, 56, 57, 133, 138, 149, 149, 200, 200, 206, 220, 220, 238, 251, 271, 271, 278, 290, 290, 322, 322, 327, 332, 332, 332, 346, 386, 399, 400, 416, 431, 447, 447, 467, 467, 487, 487, 520, 528, 532, 532, 561, 561, 576, 615, 634, 661, 670, 716, 717, 802, 830], "ζ = 1/4*": [34, 34, 59, 59, 73, 139, 139, 140, 150, 186, 194, 194, 228, 230, 230, 258, 260, 267, 267, 292, 292, 319, 321, 321, 332, 332, 340, 353, 393, 402, 402, 413, 442, 448, 448, 466, 466, 486, 486, 497, 531, 531, 546, 561, 561, 571, 619, 632, 664, 669, 720, 720, 807, 827], "ζ = 1/2": [50, 50, 63, 63, 127, 127, 135, 135, 159, 159, 191, 191, 224, 224, 238, 238, 263, 263, 292, 292, 294, 294, 321, 321, 331, 331, 354, 354, 404, 404, 405, 405, 449, 449, 465, 465, 468, 468, 486, 486, 530, 530, 560, 560, 562, 562, 627, 627, 668, 668, 724, 724, 818, 818]}}, "density_of_states": {"bin_width_cm-1": 50, "percent_of_modes": [0, 5, 7, 8, 8, 11, 10, 7, 8, 9, 8, 5, 2, 4, 3, 1, 4]}, "mean_frequency_cm-1": 379, "mean_frequency_by_element_cm-1": {"Cr": 303, "Zr": 213, "Ta": 169, "O": 454}, "debye_temperature_of_the_mean_frequency_K": 726, "widest_gap_cm-1": 36, "branch_groups": [{"branches": 48, "range_cm-1": [0, 638], "kinetic_energy_percent": {"O": 63, "Ta": 12, "Cr": 12, "Zr": 12}}, {"branches": 4, "range_cm-1": [661, 764], "kinetic_energy_percent": {"O": 95}}, {"branches": 2, "range_cm-1": [800, 830], "kinetic_energy_percent": {"O": 97}}], "zero_point_energy_meV_per_atom": 70.4, "vibrational_free_energy_meV_per_atom": {"50 K": 70, "100 K": 69, "200 K": 61, "298 K": 47, "600 K": -34, "1000 K": -195}, "vibrational_entropy_J_per_K_mol_atoms": {"50 K": 1.0, "100 K": 3.9, "200 K": 11.1, "298 K": 17.7, "600 K": 32.4, "1000 K": 44.5}, "isochoric_heat_capacity_J_per_K_mol_atoms": {"50 K": 2.2, "100 K": 6.7, "200 K": 14.4, "298 K": 18.6, "600 K": 23.0, "1000 K": 24.2}, "isochoric_specific_heat_at_298_K_J_per_g_K": 0.399, "mean_on_site_force_constant_N_per_m": {"Cr": 320, "Zr": 322, "Ta": 451, "O": 223}, "rms_displacement_along_one_axis_at_298_K_Å": {"Cr": 0.056, "Zr": 0.07, "Ta": 0.061, "O": 0.073}, "rms_displacement_along_one_axis_at_0_K_Å": {"Cr": 0.036, "Zr": 0.035, "Ta": 0.028, "O": 0.053}, "rms_displacement_by_axis_at_298_K_Å": {"Cr": {"c": 0.051, "perpendicular to c": 0.058}, "Zr": {"c": 0.057, "perpendicular to c": 0.076}, "Ta": {"c": 0.053, "perpendicular to c": 0.064}, "O": {"c": 0.067, "perpendicular to c": 0.076}}}, "structure": {"cell": {"a": 4.723, "c": 9.304}, "sites": [["Cr", "2a", 0, 0, 0], ["Zr", "2a", 0, 0, 0.3306], ["Ta", "2a", 0, 0, 0.6658], ["O", "4c", 0.1876, 0.1876, 0.833], ["O", "4c", 0.1988, 0.1988, 0.5095], ["O", "4c", 0.2008, 0.2008, 0.161]], "relaxed_in": "r²SCAN+U (U = 1 eV on Cr)", "starting_structure": "a calculated one from the Alexandria database"}, "ground_state": {"method": "r²SCAN+U", "program": "dft", "energy_above_hull_meV_per_atom": 32, "magnetic_order": "antiferromagnetic"}, "notes_on_the_results": {"notes": ["The optical frequencies at Γ are without the shift of the longitudinal modes, which takes none above the highest.", "The zone's boundary is listed only where a wave doubles the cell. The softest mode there has 49% of its kinetic energy on Ta and 44% on Zr, and moves the atoms mostly perpendicular to c. Zr moves furthest.", "The forces are those of its calculated antiferromagnetic order at 0 K."]}, "run_times": {"this_property": ["r²SCAN+U single point, 352 runs (spin-polarised): from 17 s (36 atoms, 32 k-points) to 3.4 min (144 atoms, 8 k-points) on 16 vCPUs, summing to 6.1 h.", "PBEsol+U single point (36 atoms, 24 k-points, spin-polarised): 31 s on 4 vCPUs (AMD EPYC).", "PBEsol+U single point (36 atoms, 90 k-points, spin-polarised): 24 s on 16 vCPUs (AMD EPYC).", "PBEsol+U relaxation (36 atoms, 24 k-points, spin-polarised, 6 steps): 18 s on 16 vCPUs (AMD EPYC).", "PBEsol+U single point with band energies, 3 runs (36 atoms, 90 k-points, spin-polarised): from 33 s (bands at 20 k-points) to 71 s (bands at 75 k-points) on 16 vCPUs (AMD EPYC), summing to 2.4 min.", "PBEsol+U DFPT permittivity and Born charges with their ground state (36 atoms, 32 k-points, further k-points of its own for the field's response, spin-polarised): 68 s on 16 vCPUs (AMD EPYC).", "phonopy, phonon spectrum and thermal properties from given force constants (18 atoms): 6 s on 4 vCPUs (AMD EPYC).", "phonopy, phonon density of states from given force constants (18 atoms): 3 s on 4 vCPUs (AMD EPYC).", "phonopy, phonon dispersion from given force constants (18 atoms): 2 s on 4 vCPUs (AMD EPYC).", "Together these used 99 vCPU-hours."]}}